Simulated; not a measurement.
{"formula": "MgSiB", "space_group": "R3m", "property": "orbital make-up of the electronic states", "method": {"name": "r²SCAN, with Löwdin's projections of the states", "program": "our DFT code", "known_error": "In our tests on 61 crystals, our DFT code and VASP agreed within 0.05 eV on a centre and 1 point on a share nine times in ten, but another choice of orbitals often changes a share by 10 to 60% of itself, and typically moves a centre by 0.1 eV, or by 0.3 for an early metal's d and 0.7 for a metal's p."}, "notes": ["Our DFT code projects the states on free atoms' orbitals, made orthogonal by Löwdin's method, and our own script averages over energy, so counts and shares are approximate.", "A shell's centre is the mean energy of the middle 80% of its filled states, over all its element's atoms, and its marks are the means around their 10% and 90% points. Its count includes its share of the bonds, so a formally empty shell has one too.", "Energies are from the Fermi level, and states are counted down to −17 eV. A shell may have gaps between its marks, so its centre is a mean and needn't be a level. Weight in a distant band can pull a mark far out, and the centre too.", "Densities of states are of both spins, and are converged to about 5%, except beside narrow peaks and in dips. Those at the Fermi level are averaged over about 0.1 eV, so beside a steep edge they take in its tail.", "The rest of the states lies in shells that aren't named, such as most elements' outer s, or in no orbital, as between the atoms. Most metals' empty p shells aren't projected on, so their neighbours' counts and shares take in part of that weight."], "structure": {"cell": {"a": 3.42, "c": 12.438}, "sites": [["Mg", "3a", 0, 0, 0], ["Si", "3a", 0, 0, 0.497], ["B", "3a", 0, 0, 0.7996]], "relaxed_in": "r²SCAN", "starting_structure": "a calculated one from the Alexandria database"}, "values": {"filled_shells": {"Si 3p": {"electrons_per_atom": 3.0, "centre_eV": -4.36, "lower_mark_eV": -9.2, "upper_mark_eV": -1.0}, "B 2p": {"electrons_per_atom": 3.2, "centre_eV": -4.07, "lower_mark_eV": -8.7, "upper_mark_eV": -1.2}}, "states_at_the_fermi_level_per_eV_per_atom": 0.17, "mean_states_per_eV_per_atom_in_ranges_from_the_fermi_level": {"−1.5 to 0 eV": 0.26, "−0.3 to 0 eV": 0.2, "0 to 0.3 eV": 0.16, "0 to 1.5 eV": 0.13}, "shares_at_the_fermi_level_percent": {"B 2p": 34, "Si 3p": 34, "the rest": 32}, "states_at_the_fermi_level_per_eV_per_atom_of_its_element": {"Si 3p": 0.18, "B 2p": 0.18}}, "ground_state": {"method": "r²SCAN", "program": "our DFT code", "energy_above_hull_meV_per_atom": 103, "magnetic_order": "none"}, "notes_on_the_results": {"notes": ["Within 1.5 eV of the Fermi level the density of states, per eV and atom and averaged over about 0.1 eV, is highest (0.39) at −0.90 eV. It stays above half of that from −1.33 to −0.18 eV. Within 1.5 eV of the Fermi level it is lowest (0.10) at +1.20 eV.", "The remaining notes are on the crystal's structure and ground state.", "The crystal's relaxation began in space group Cm with 3 atoms in the primitive cell, and ended within 0.03 Å of the higher symmetry of space group R3m."]}, "run_times": {"this_property": ["Our DFT code, r²SCAN single point with density of states (3 atoms, 1,521 k-points, 9,216-point k-mesh for the density of states): 14 s on 16 vCPUs (AMD EPYC)."]}}